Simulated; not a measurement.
{"formula": "CsPt(SO4)2", "space_group": "P-1", "property": "phonon spectrum", "method": {"name": "harmonic phonons by finite displacements in r²SCAN", "program": "The DFT code for the forces and phonopy 4.13 for the dynamical matrices, with our own scripts for the force constants, their interpolation and the sums", "known_error": "In our tests of r²SCAN on magnetic insulators, mostly with a U, the highest optical frequency at Γ, without any longitudinal shift, was typically 1% from the measured one and at worst 35% (17 crystals), and the entropy, which lacks the spins' part, up to 22% too low (4). Those tests had phonopy's usual interpolation, and not this one, which hasn't been tested against measurement. It's least sure for the softest sound waves, which it can make too stiff or too soft, and so for the displacements, above all in layers, chains or molecules."}, "notes": ["The force constants are from frozen waves at 8 distinct wavevectors, on a superlattice that is at least 8 Å across. 4 further waves were calculated apart, and the interpolation doesn't use them.", "The LO–TO splitting is from Born charges and ε∞ found by perturbation theory with PBEsol+U, on the crystal as relaxed in PBEsol+U, with a U of 2.5 eV on Pt, so the longitudinal modes and the highest frequency are less sure than the rest.", "The optical frequencies at Γ are without the shift of the longitudinal modes.", "On a superlattice under 10 Å across the displacements may be off by 5% or more, since it has few of the long waves on which they rest.", "The sums over the modes are given whether or not the crystal survives to each temperature, and leave out anharmonicity, thermal expansion and the spins' part.", "An instability between the calculated wavevectors could be missed, as could a weak one to a uniform strain.", "The Debye temperature is that of a Debye spectrum with the same mean frequency, and can lie far from the usual one, which rests on the sound waves.", "Wavevectors q are in the reciprocal axes of the conventional cell.", "The values leave out spin–orbit coupling.", "The remaining notes are on the crystal's structure and ground state.", "With spin–orbit coupling a gap in r²SCAN is usually too narrow, so it needn't be nearer the real one than the gap without.", "The magnetic orders were compared without spin–orbit coupling, which is strong on Pt, and can change which is lowest.", "r²SCAN can choose the wrong magnetic order, or give one to a crystal that really has none."], "caution": "The crystal's structure or ground state is in some doubt; see the notes after the results.", "structure": {"cell": {"a": 4.226, "b": 5.225, "c": 9.146, "alpha": 78.33, "beta": 89.81, "gamma": 76.07}, "sites": [["Cs", "1a", 0, 0, 0], ["Pt", "1g", 0, 0.5, 0.5], ["S", "2i", 0.461, 0.6189, 0.7276], ["O", "2i", 0.2121, 0.7255, 0.5934], ["O", "2i", 0.2454, 0.5805, 0.3218], ["O", "2i", 0.3317, 0.4602, 0.85], ["O", "2i", 0.4439, 0.1499, 0.2423]], "relaxed_in": "r²SCAN", "starting_structure": "a calculated one from the Open Quantum Materials Database"}, "values": {"has_imaginary_modes": false, "highest_frequency_cm-1": 1323, "optical_frequencies_at_gamma_cm-1": [53, 62, 64, 72, 95, 105, 137, 179, 185, 198, 244, 271, 286, 289, 325, 410, 431, 520, 537, 553, 567, 574, 597, 679, 716, 783, 809, 875, 913, 1148, 1184, 1293, 1298], "highest_longitudinal_frequency_at_gamma_cm-1": 1323, "frequencies_at_zone_boundary_cm-1": {"q = (0, 0, 1/2)": [23, 30, 34, 44, 48, 65, 88, 100, 105, 128, 182, 183, 205, 244, 271, 286, 295, 325, 409, 432, 520, 537, 553, 574, 574, 600, 679, 717, 783, 809, 904, 913, 1184, 1186, 1297, 1297], "q = (0, 1/2, 1/2)": [25, 30, 34, 49, 68, 70, 72, 100, 102, 126, 180, 180, 203, 244, 274, 287, 292, 326, 409, 432, 520, 537, 552, 571, 573, 597, 681, 722, 782, 813, 880, 911, 1156, 1173, 1306, 1317], "q = (0, 1/2, 0)": [32, 40, 45, 45, 49, 64, 83, 96, 104, 132, 178, 185, 199, 244, 271, 286, 292, 327, 410, 431, 520, 537, 553, 569, 572, 598, 679, 724, 782, 813, 872, 912, 1147, 1177, 1307, 1317], "q = (1/2, 0, 0)": [42, 55, 61, 65, 67, 70, 96, 121, 126, 132, 182, 202, 211, 224, 259, 282, 309, 313, 378, 419, 527, 547, 561, 564, 573, 602, 692, 714, 778, 860, 877, 937, 1144, 1151, 1301, 1305], "q = (1/2, 1/2, 1/2)": [43, 56, 60, 66, 71, 78, 93, 117, 124, 143, 180, 198, 213, 225, 258, 282, 311, 313, 379, 416, 527, 548, 562, 566, 571, 602, 690, 713, 779, 862, 870, 927, 1144, 1146, 1312, 1314], "q = (1/2, 0, 1/2)": [48, 55, 57, 63, 64, 82, 87, 122, 124, 142, 181, 197, 211, 224, 258, 282, 311, 312, 379, 417, 528, 548, 561, 564, 572, 603, 691, 714, 778, 865, 872, 936, 1146, 1149, 1301, 1305], "q = (1/2, 1/2, 0)": [55, 55, 55, 64, 65, 80, 99, 117, 124, 129, 181, 204, 212, 225, 258, 283, 311, 313, 377, 419, 525, 547, 561, 563, 574, 603, 689, 714, 779, 857, 875, 927, 1139, 1151, 1311, 1315]}, "dispersion_cm-1": {"(ζ, 0, 0)": {"ζ = 0": [0, 0, 0, 54, 62, 66, 72, 96, 105, 137, 179, 185, 198, 262, 271, 286, 289, 340, 410, 431, 520, 553, 562, 570, 575, 598, 679, 716, 783, 874, 903, 913, 1148, 1184, 1297, 1298], "ζ = 1/4*": [35, 41, 51, 61, 65, 70, 83, 96, 133, 160, 162, 195, 199, 232, 270, 274, 303, 329, 404, 415, 543, 551, 558, 567, 573, 586, 699, 706, 783, 871, 890, 926, 1146, 1166, 1299, 1302], "ζ = 1/2": [42, 55, 61, 65, 67, 70, 96, 121, 126, 132, 182, 202, 211, 224, 259, 282, 309, 313, 378, 419, 527, 547, 561, 564, 573, 602, 692, 714, 778, 860, 877, 937, 1144, 1151, 1301, 1305]}, "(0, ζ, 0)": {"ζ = 0": [0, 0, 0, 54, 62, 68, 74, 104, 105, 137, 180, 185, 198, 244, 271, 286, 290, 326, 410, 431, 520, 537, 553, 568, 575, 597, 679, 723, 783, 811, 877, 913, 1149, 1184, 1298, 1316], "ζ = 1/4*": [22, 26, 31, 52, 57, 71, 76, 102, 105, 135, 179, 185, 199, 245, 269, 284, 293, 328, 410, 430, 520, 537, 553, 568, 574, 598, 679, 723, 782, 812, 874, 913, 1148, 1181, 1301, 1318], "ζ = 1/2": [32, 40, 45, 45, 49, 64, 83, 96, 104, 132, 178, 185, 199, 244, 271, 286, 292, 327, 410, 431, 520, 537, 553, 569, 572, 598, 679, 724, 782, 813, 872, 912, 1147, 1177, 1307, 1317]}, "(0, 0, ζ)": {"ζ = 0": [0, 0, 0, 53, 62, 64, 82, 104, 105, 137, 179, 185, 202, 244, 271, 286, 294, 325, 410, 431, 520, 537, 553, 573, 575, 599, 679, 717, 783, 809, 900, 913, 1182, 1184, 1295, 1298], "ζ = 1/4*": [13, 19, 28, 46, 52, 71, 85, 101, 106, 133, 180, 184, 204, 244, 271, 286, 295, 325, 409, 432, 520, 537, 553, 573, 574, 600, 679, 717, 783, 809, 902, 913, 1182, 1185, 1296, 1298], "ζ = 1/2": [23, 30, 34, 44, 48, 65, 88, 100, 105, 128, 182, 183, 205, 244, 271, 286, 295, 325, 409, 432, 520, 537, 553, 574, 574, 600, 679, 717, 783, 809, 904, 913, 1184, 1186, 1297, 1297]}}, "density_of_states": {"bin_width_cm-1": 100, "percent_of_modes": [20, 13, 12, 6, 4, 16, 3, 6, 5, 3, 0, 6, 1, 5]}, "mean_frequency_cm-1": 464, "mean_frequency_by_element_cm-1": {"Cs": 59, "Pt": 147, "S": 643, "O": 510}, "debye_temperature_of_the_mean_frequency_K": 890, "widest_gap_cm-1": 202, "branch_groups": [{"branches": 18, "range_cm-1": [0, 339], "kinetic_energy_percent": {"O": 56, "Cs": 17, "Pt": 16, "S": 11}}, {"branches": 2, "range_cm-1": [377, 432], "kinetic_energy_percent": {"O": 99}}, {"branches": 6, "range_cm-1": [519, 603], "kinetic_energy_percent": {"O": 80, "S": 19}}, {"branches": 2, "range_cm-1": [678, 724], "kinetic_energy_percent": {"O": 74, "S": 24}}, {"branches": 1, "range_cm-1": [778, 787], "kinetic_energy_percent": {"O": 71, "S": 29}}, {"branches": 3, "range_cm-1": [809, 937], "kinetic_energy_percent": {"O": 81, "S": 19}}, {"branches": 2, "range_cm-1": [1139, 1187], "kinetic_energy_percent": {"O": 72, "S": 28}}, {"branches": 2, "range_cm-1": [1293, 1323], "kinetic_energy_percent": {"O": 56, "S": 44}}], "zero_point_energy_meV_per_atom": 86.3, "vibrational_free_energy_meV_per_atom": {"50 K": 86, "100 K": 83, "200 K": 70, "298 K": 51, "600 K": -40, "1000 K": -212}, "vibrational_entropy_J_per_K_mol_atoms": {"50 K": 3.5, "100 K": 8.2, "200 K": 15.7, "298 K": 21.7, "600 K": 35.2, "1000 K": 46.8}, "isochoric_heat_capacity_J_per_K_mol_atoms": {"50 K": 5.0, "100 K": 8.6, "200 K": 13.4, "298 K": 16.7, "600 K": 21.6, "1000 K": 23.6}, "isochoric_specific_heat_at_298_K_J_per_g_K": 0.386, "mean_on_site_force_constant_N_per_m": {"Cs": 31, "Pt": 470, "S": 1122, "O": 359}, "rms_displacement_along_one_axis_at_298_K_Å": {"Cs": 0.146, "Pt": 0.109, "S": 0.119, "O": 0.143}, "rms_displacement_along_one_axis_at_0_K_Å": {"Cs": 0.048, "Pt": 0.035, "S": 0.047, "O": 0.066}, "rms_displacement_by_axis_at_298_K_Å": {"Cs": {"a": 0.137, "b": 0.152, "c": 0.148}, "Pt": {"a": 0.093, "b": 0.12, "c": 0.111}, "S": {"a": 0.107, "b": 0.13, "c": 0.108}, "O": {"a": 0.132, "b": 0.15, "c": 0.137}}}, "ground_state": {"method": "r²SCAN", "program": "dft", "energy_above_hull_meV_per_atom": 4, "magnetic_order": "antiferromagnetic"}, "notes_on_the_results": {"notes": ["For the interpolation, each force constant, apart from the dipoles' part, which is summed by Ewald's method, is shared among its pair's periodic images, with weights that fall as the seventh power of their distance, and the shares are then adjusted to meet Born and Huang's conditions of rotational invariance and zero stress. That leaves the modes at the superlattice's own wavevectors as they were calculated.", "Calculated apart, the lowest mode is 34 cm⁻¹ at q = (1/4, 0, −1/2), where the interpolation gives 36, and 33 cm⁻¹ at q = (1/4, 1/4, 1/4), where the interpolation gives 37, and 35 cm⁻¹ at q = (−1/5, 2/5, 3/5), where the interpolation gives 39, and 37 cm⁻¹ at q = (1/5, 2/5, −1/5), where the interpolation gives 33.", "The zone's boundary is listed only where a wave doubles the cell. The softest mode there has 46% of its kinetic energy on Cs, 38% on O and 17% on S. O moves furthest.", "The forces are those of its calculated antiferromagnetic order at 0 K.", "The dispersion's lines are in the reciprocal axes of the conventional cell, and run from Γ up to the wave that doubles the primitive cell. A point with * is interpolated, which is least sure for the lowest branches, and can make a real mode imaginary, or an imaginary one real. At ζ = 0 the longitudinal modes have their shift for that direction. On a superlattice under 10 Å across, a low mode with * can be off by half or more, as one was in our test of HfVGe.", "The remaining notes are on the crystal's structure and ground state.", "Without a U, the gap in r²SCAN of a compound with moments on an open d shell can be several times too narrow."]}, "run_times": {"this_property": ["r²SCAN single point, 256 runs (spin-polarised): from 19 s (24 atoms, 160 k-points) to 4.8 min (48 atoms, 72 k-points) on 16 vCPUs, summing to 5.9 h.", "PBEsol+U single point, 4 runs (24 atoms, spin-polarised): from 6 s (32 k-points) to 20 s (128 k-points) on 16 vCPUs (AMD EPYC), summing to 52 s.", "PBEsol+U single point, 2 runs (24 atoms, 16 k-points, spin-polarised, light settings): 29 to 31 s each on 4 vCPUs (Intel Xeon).", "PBEsol+U search for the lowest filling of the orbitals, 2 runs (24 atoms, 12 k-points, spin-polarised, light settings): 15 to 16 s each on 4 vCPUs (Intel Xeon).", "PBEsol+U relaxation (24 atoms, 60 k-points, spin-polarised, 10 steps): 43 s on 16 vCPUs (Intel Xeon).", "PBEsol+U single point with band energies, 2 runs (24 atoms, 108 k-points, spin-polarised): 42 s (bands at 75 k-points) and 57 s (bands at 186 k-points) on 16 vCPUs (Intel Xeon).", "PBEsol+U DFPT permittivity and Born charges with their ground state (24 atoms, 108 k-points, further k-points of its own for the field's response, spin-polarised): 2.2 min on 16 vCPUs (AMD EPYC).", "phonopy, phonon spectrum and thermal properties from given force constants (12 atoms): 5 s on 4 vCPUs (AMD EPYC).", "phonopy, phonon spectrum and thermal properties from given force constants (12 atoms): 66 s on 1 vCPU (Intel Xeon).", "phonopy, phonon density of states from given force constants (12 atoms): 26 s on 1 vCPU (Intel Xeon).", "phonopy, phonon dispersion from given force constants (12 atoms): 1 s on 1 vCPU (Intel Xeon).", "Together these used 95 vCPU-hours."]}}